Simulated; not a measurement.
{"series": "Ni(iPr-amd)* → Ni(CH3CH(CH3)NC(CH3)NC(CH3)CH3)* + H* (iPr-amd is N,N'-diisopropylacetamidinate, C8H17N2), on the clean faces of conductors", "what_changes": "the face", "about": "These values are gathered from the members' own records, and the series may have further members that aren't given here. A pair of members is compared in the methods that have both. The methods disagree on it if two put it in opposite orders, each by more than any stated margin, and it's otherwise too close to tell if one is within that margin. Signs are counted likewise. A percentage is null where the mean size is within the margin. Agreement between methods doesn't show that they're right.", "quantities": [{"quantity": "the reaction's energy, in eV", "methods_and_checks": ["Plane-wave PAW DFT. rev-vdW-DF2 made the structures and vibrations, from starts that learned potentials proposed, and r²SCAN+rVV10, optB88-vdW and RPBE are single points on those structures. optB88-vdW is close kin to rev-vdW-DF2, so their agreement shows little, and RPBE has no dispersion, so it binds large fragments too weakly. A star marks what is adsorbed. Each fragment is alone in its cell on a clean face, where a film that grows is crowded and rough. Energies are electronic, with no zero-point energy unless they say so. Against 9 binding energies of H, O and small molecules on Ru, Rh and Ir, derived from measurements, the mean absolute error was 0.33 eV (29% of the mean size) in rev-vdW-DF2, 0.49 (43%) in r²SCAN+rVV10, 0.33 (29%) in optB88-vdW and 0.29 (25%) in RPBE. In rev-vdW-DF2, all of them were too strong. RPBE's error is mostly that of NH₃ and two alkanes, which it binds too weakly or not at all. In rev-vdW-DF2, 7 differences between them of over 0.2 eV (0.61 on average) were 25% off, and 100% had the right sign. So rev-vdW-DF2 missed our pass mark (0.2 eV and 25%, with differences under 50% off and 85% right in sign). Trends between faces are barely tested. No measured case had a halogen, a precursor or a large ligand, or was on Mo or a compound. In all 26 whole reactions that were checked against tabulated enthalpies (of metal halides, carbonyls and RuO₄), all four methods put the way from the gaseous precursor to the film too far uphill, by a mean 1.6 to 1.9 eV a molecule (47% to 57% of the mean size). Their spread doesn't show this error, and how it's shared among the steps is unknown."], "members": [{"member": "NiAl(100)", "rev-vdW-DF2": -0.19, "r²SCAN+rVV10": -0.15, "optB88-vdW": -0.22, "RPBE": -0.58}, {"member": "NiAl(110)", "rev-vdW-DF2": 0.49, "r²SCAN+rVV10": 0.31, "optB88-vdW": 0.56, "RPBE": 1.1}, {"member": "Ni₂Al₃(10-11)", "rev-vdW-DF2": -0.16, "r²SCAN+rVV10": -0.17, "optB88-vdW": -0.22, "RPBE": -0.29}, {"member": "δ-Ni₂Si(100)", "rev-vdW-DF2": 0.1, "r²SCAN+rVV10": 0.09, "optB88-vdW": 0.21, "RPBE": -0.22}], "agreement": {"margin": 0.05, "all methods but RPBE": {"on_each_member's_sign": {"agree": 4, "disagree": 0}, "on_each_pair's_order": {"agree": 5, "disagree": 0, "too_close_to_tell": 1}}, "all methods": {"on_each_member's_sign": {"agree": 3, "disagree": 1}, "on_each_pair's_order": {"agree": 5, "disagree": 0, "too_close_to_tell": 1}}, "r²SCAN+rVV10 against rev-vdW-DF2": {"on_each_member's_sign": {"agree": 4, "disagree": 0}, "on_each_pair's_order": {"agree": 5, "disagree": 0, "too_close_to_tell": 1}, "mean_difference": -0.04, "mean_absolute_difference_as_percent_of_the_mean_size": 25.5, "mean_absolute_difference_in_changes_between_members_as_percent_of_their_mean_size": 28.7}, "optB88-vdW against rev-vdW-DF2": {"on_each_member's_sign": {"agree": 4, "disagree": 0}, "on_each_pair's_order": {"agree": 5, "disagree": 0, "too_close_to_tell": 1}, "mean_difference": 0.0225, "mean_absolute_difference_as_percent_of_the_mean_size": 28.7, "mean_absolute_difference_in_changes_between_members_as_percent_of_their_mean_size": 26.5}, "RPBE against rev-vdW-DF2": {"on_each_member's_sign": {"agree": 3, "disagree": 1}, "on_each_pair's_order": {"agree": 5, "disagree": 0, "too_close_to_tell": 1}, "mean_difference": -0.0575, "mean_absolute_difference_as_percent_of_the_mean_size": 154.3, "mean_absolute_difference_in_changes_between_members_as_percent_of_their_mean_size": 138.7}}}, {"quantity": "the barrier, as the rise from the reactants to the highest of them, the top and the products, in eV", "methods_and_checks": ["Plane-wave PAW DFT. rev-vdW-DF2 made the structures and vibrations, from starts that learned potentials proposed, and r²SCAN+rVV10, optB88-vdW and RPBE are single points on those structures. optB88-vdW is close kin to rev-vdW-DF2, so their agreement shows little, and RPBE has no dispersion, so it binds large fragments too weakly. A star marks what is adsorbed. Each fragment is alone in its cell on a clean face, where a film that grows is crowded and rough. Energies are electronic, with no zero-point energy unless they say so. Against 15 barriers of small molecules on Ru, Rh, Ir and NiAl, derived from measurements (three are those of functionals that match molecular beams, one of them RPBE), the mean absolute error was 0.41 eV (46% of the mean size) in rev-vdW-DF2, 0.50 (55%) in r²SCAN+rVV10, 0.35 (39%) in optB88-vdW and 0.16 (18%) in RPBE. On average rev-vdW-DF2 put the 7 from the gas 0.56 eV (77%) too low, the 5 splittings on the surface 0.29 eV (31%) too low and the 3 recombinations 0.28 eV (22%) too high. In rev-vdW-DF2, 29 differences between them of over 0.2 eV (0.87 on average) were 58% off, and 86% had the right sign. So rev-vdW-DF2 missed our pass mark (0.2 eV and 25%, with differences under 50% off and 85% right in sign). RPBE met it. Trends between faces are barely tested. No measured case had a halogen, a precursor or a large ligand, or was on Mo or a silicide. In all 26 whole reactions that were checked against tabulated enthalpies (of metal halides, carbonyls and RuO₄), all four methods put the way from the gaseous precursor to the film too far uphill, by a mean 1.6 to 1.9 eV a molecule (47% to 57% of the mean size). Their spread doesn't show this error, and how it's shared among the steps is unknown."], "members": [{"member": "NiAl(100)", "rev-vdW-DF2": 0.65, "r²SCAN+rVV10": 0.6, "optB88-vdW": 0.74, "RPBE": 0.7}, {"member": "NiAl(110)", "rev-vdW-DF2": 1.3, "r²SCAN+rVV10": 1.29, "optB88-vdW": 1.39, "RPBE": 1.29}, {"member": "Ni₂Al₃(10-11)", "rev-vdW-DF2": 1.61, "r²SCAN+rVV10": 1.71, "optB88-vdW": 1.63, "RPBE": 1.74}, {"member": "δ-Ni₂Si(100)", "rev-vdW-DF2": 0.62, "r²SCAN+rVV10": 0.62, "optB88-vdW": 0.74, "RPBE": 0.25}], "agreement": {"margin": 0.05, "all methods but RPBE": {"on_each_member's_sign": {"agree": 4, "disagree": 0}, "on_each_pair's_order": {"agree": 5, "disagree": 0, "too_close_to_tell": 1}}, "all methods": {"on_each_member's_sign": {"agree": 4, "disagree": 0}, "on_each_pair's_order": {"agree": 5, "disagree": 0, "too_close_to_tell": 1}}, "r²SCAN+rVV10 against rev-vdW-DF2": {"on_each_member's_sign": {"agree": 4, "disagree": 0}, "on_each_pair's_order": {"agree": 5, "disagree": 0, "too_close_to_tell": 1}, "mean_difference": 0.01, "mean_absolute_difference_as_percent_of_the_mean_size": 3.8, "mean_absolute_difference_in_changes_between_members_as_percent_of_their_mean_size": 12.7}, "optB88-vdW against rev-vdW-DF2": {"on_each_member's_sign": {"agree": 4, "disagree": 0}, "on_each_pair's_order": {"agree": 5, "disagree": 0, "too_close_to_tell": 1}, "mean_difference": 0.08, "mean_absolute_difference_as_percent_of_the_mean_size": 7.7, "mean_absolute_difference_in_changes_between_members_as_percent_of_their_mean_size": 8.3}, "RPBE against rev-vdW-DF2": {"on_each_member's_sign": {"agree": 4, "disagree": 0}, "on_each_pair's_order": {"agree": 5, "disagree": 0, "too_close_to_tell": 1}, "mean_difference": -0.05, "mean_absolute_difference_as_percent_of_the_mean_size": 13.4, "mean_absolute_difference_in_changes_between_members_as_percent_of_their_mean_size": 43.1}}}]}